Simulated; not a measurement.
{"series": "Core levels after adsorption of W(CO)6 on bare oxides", "what_changes": "the oxide", "about": "These values are gathered from the members' own records, and the series may have further members that aren't given here. A pair of members is compared in the methods that have both. The methods disagree on it if two put it in opposite orders, each by more than any stated margin, and it's otherwise too close to tell if one is within that margin. Signs are counted likewise. A percentage is null where the mean size is within the margin. Agreement between methods doesn't show that they're right.", "quantities": [{"quantity": "W 4f7/2 binding energy from the clean face's vacuum level, in eV", "methods_and_checks": ["Plane-wave PAW DFT in VASP 6.6.1, as the difference of total energies with and without a core hole, corrected on a surface for the hole's periodic images. Each functional takes the same structure, which r²SCAN+rVV10 in our DFT code relaxed, mostly from a learned potential's proposal. Each element's binding energies are tied to one measured line, so the functionals' agreement on their size shows little, and it's their changes between members that test them. The runs have a frozen core, and on our test molecules r²SCAN's 2p shifts of Al, Si, P and S were on average 6 to 7% larger than all-electron PySCF's, by up to 0.6 eV, and some metals' were off by as large a share or more. A small shift whose initial- and final-state parts nearly cancel can be off by a larger one. A member with unlike atoms of an element gives the sort that its note names. Unless the quantity names an element, that atom can be of another element from one member to the next, as the one that binds comes first. Outside metals each face has its own zero, its vacuum level, so a change of binding energy between faces includes that of their potentials, and spectra wouldn't show it as it stands. Members can differ in their site and coverage, and their own records have the known errors."], "members": [{"member": "bare MgO(100)", "note": "4f7/2 of W in W(CO)6, bonded to 6 C, and to Mg of the surface; its sort is unchecked against measurements", "r²SCAN": 35.92, "HSE06": 35.66, "PBEsol": 35.88}, {"member": "bare α-Al₂O₃(0001)", "note": "4f7/2 of W in W(CO)6, bonded to 6 C; its own record has a doubt; its sort is unchecked against measurements. Its energy was slow to settle, probably as electrons drifted into a level that the hole pulls down, so every functional's value may include some or all of that transfer.", "r²SCAN": 39.0, "HSE06": 38.78, "PBEsol": 38.86}, {"member": "bare anatase TiO₂(101)", "note": "4f7/2 of W in W(CO)6, bonded to 6 C; its sort is unchecked against measurements", "r²SCAN": 37.86, "HSE06": 37.63, "PBEsol": 37.73}, {"member": "bare monoclinic ZrO₂(-111)", "note": "4f7/2 of W in W(CO)6, bonded to 6 C; its sort is unchecked against measurements", "r²SCAN": 36.38, "HSE06": 36.17, "PBEsol": 36.29}, {"member": "bare monoclinic HfO₂(-111)", "note": "4f7/2 of W in W(CO)6, bonded to 6 C; its sort is unchecked against measurements", "r²SCAN": 36.6, "HSE06": 36.39, "PBEsol": 36.5}], "agreement": {"margin": 0.1, "all methods": {"on_each_member's_sign": {"agree": 5, "disagree": 0}, "on_each_pair's_order": {"agree": 10, "disagree": 0}}, "HSE06 against r²SCAN": {"on_each_member's_sign": {"agree": 5, "disagree": 0}, "on_each_pair's_order": {"agree": 10, "disagree": 0}, "mean_difference": -0.226, "mean_absolute_difference_as_percent_of_the_mean_size": 0.6, "mean_absolute_difference_in_changes_between_members_as_percent_of_their_mean_size": 1.6}, "PBEsol against r²SCAN": {"on_each_member's_sign": {"agree": 5, "disagree": 0}, "on_each_pair's_order": {"agree": 10, "disagree": 0}, "mean_difference": -0.1, "mean_absolute_difference_as_percent_of_the_mean_size": 0.3, "mean_absolute_difference_in_changes_between_members_as_percent_of_their_mean_size": 3.1}}}, {"quantity": "O 1s binding energy from the clean face's vacuum level, in eV", "methods_and_checks": ["Plane-wave PAW DFT in VASP 6.6.1, as the difference of total energies with and without a core hole, corrected on a surface for the hole's periodic images. Each functional takes the same structure, which r²SCAN+rVV10 in our DFT code relaxed, mostly from a learned potential's proposal. Each element's binding energies are tied to one measured line, so the functionals' agreement on their size shows little, and it's their changes between members that test them. The runs have a frozen core, and on our test molecules r²SCAN's 2p shifts of Al, Si, P and S were on average 6 to 7% larger than all-electron PySCF's, by up to 0.6 eV, and some metals' were off by as large a share or more. A small shift whose initial- and final-state parts nearly cancel can be off by a larger one. A member with unlike atoms of an element gives the sort that its note names. Unless the quantity names an element, that atom can be of another element from one member to the next, as the one that binds comes first. Outside metals each face has its own zero, its vacuum level, so a change of binding energy between faces includes that of their potentials, and spectra wouldn't show it as it stands. Members can differ in their site and coverage, and their own records have the known errors."], "members": [{"member": "bare MgO(100)", "note": "1s of O in W(CO)6, bonded to C, and to Mg of the surface; the mean of 1 at 535.80 and 2 at 537.41 in r²SCAN; its sort is unchecked against measurements", "r²SCAN": 536.87, "HSE06": 536.8, "PBEsol": 536.91}, {"member": "bare α-Al₂O₃(0001)", "note": "1s of O in W(CO)6, bonded to C, and to Al of the surface; its own record has a doubt; its sort is unchecked against measurements. Its energy was slow to settle, probably as electrons drifted into a level that the hole pulls down, so every functional's value may include some or all of that transfer. Its values, but for PBEsol's, are from a second start, which stops sooner, with less transfer of electrons, and where a transfer is real the first may be the better.", "r²SCAN": 540.71, "HSE06": 540.72, "PBEsol": 540.61}, {"member": "bare anatase TiO₂(101)", "note": "1s of O in W(CO)6, bonded to C, and to Ti of the surface; its sort is unchecked against measurements", "r²SCAN": 539.42, "HSE06": 539.44, "PBEsol": 539.34}, {"member": "bare monoclinic ZrO₂(-111)", "note": "1s of O in W(CO)6, bonded to C, and to Zr of the surface; the mean of 1 at 536.21 and 2 at 537.91 in r²SCAN; its sort is unchecked against measurements", "r²SCAN": 537.34, "HSE06": 537.32, "PBEsol": 537.38}, {"member": "bare monoclinic HfO₂(-111)", "note": "1s of O in W(CO)6, bonded to C, and to Hf of the surface; the mean of 1 at 536.50 and 2 at 538.29 in r²SCAN; its sort is unchecked against measurements", "r²SCAN": 537.69, "HSE06": 537.67, "PBEsol": 537.71}], "agreement": {"margin": 0.1, "all methods": {"on_each_member's_sign": {"agree": 5, "disagree": 0}, "on_each_pair's_order": {"agree": 10, "disagree": 0}}, "HSE06 against r²SCAN": {"on_each_member's_sign": {"agree": 5, "disagree": 0}, "on_each_pair's_order": {"agree": 10, "disagree": 0}, "mean_difference": -0.016, "mean_absolute_difference_as_percent_of_the_mean_size": 0.0, "mean_absolute_difference_in_changes_between_members_as_percent_of_their_mean_size": 2.2}, "PBEsol against r²SCAN": {"on_each_member's_sign": {"agree": 5, "disagree": 0}, "on_each_pair's_order": {"agree": 10, "disagree": 0}, "mean_difference": -0.016, "mean_absolute_difference_as_percent_of_the_mean_size": 0.0, "mean_absolute_difference_in_changes_between_members_as_percent_of_their_mean_size": 4.1}}}, {"quantity": "C 1s binding energy from the clean face's vacuum level, in eV", "methods_and_checks": ["Plane-wave PAW DFT in VASP 6.6.1, as the difference of total energies with and without a core hole, corrected on a surface for the hole's periodic images. Each functional takes the same structure, which r²SCAN+rVV10 in our DFT code relaxed, mostly from a learned potential's proposal. Each element's binding energies are tied to one measured line, so the functionals' agreement on their size shows little, and it's their changes between members that test them. The runs have a frozen core, and on our test molecules r²SCAN's 2p shifts of Al, Si, P and S were on average 6 to 7% larger than all-electron PySCF's, by up to 0.6 eV, and some metals' were off by as large a share or more. A small shift whose initial- and final-state parts nearly cancel can be off by a larger one. A member with unlike atoms of an element gives the sort that its note names. Unless the quantity names an element, that atom can be of another element from one member to the next, as the one that binds comes first. Outside metals each face has its own zero, its vacuum level, so a change of binding energy between faces includes that of their potentials, and spectra wouldn't show it as it stands. Members can differ in their site and coverage, and their own records have the known errors."], "members": [{"member": "bare MgO(100)", "note": "1s of C in W(CO)6, bonded to O and W, and to O of the surface; its own record has a doubt; its sort is unchecked against measurements. Its energy was slow to settle, probably as electrons drifted into a level that the hole pulls down, so every functional's value may include some or all of that transfer.", "r²SCAN": 291.49, "HSE06": 291.76, "PBEsol": 291.52}, {"member": "bare anatase TiO₂(101)", "note": "1s of C in W(CO)6, bonded to O and W; its sort is unchecked against measurements", "r²SCAN": 293.22, "HSE06": 293.63, "PBEsol": 293.12}, {"member": "bare monoclinic ZrO₂(-111)", "note": "1s of C in W(CO)6, bonded to O and W, and to O of the surface; its own record has a doubt; its sort is unchecked against measurements. Its energy was slow to settle, probably as electrons drifted into a level that the hole pulls down, so every functional's value may include some or all of that transfer.", "r²SCAN": 292.06, "HSE06": 292.38, "PBEsol": 292.06}, {"member": "bare monoclinic HfO₂(-111)", "note": "1s of C in W(CO)6, bonded to O and W, and to O of the surface; its own record has a doubt; its sort is unchecked against measurements. Its energy was slow to settle, probably as electrons drifted into a level that the hole pulls down, so every functional's value may include some or all of that transfer.", "r²SCAN": 292.28, "HSE06": 292.6, "PBEsol": 292.27}], "agreement": {"margin": 0.1, "all methods": {"on_each_member's_sign": {"agree": 4, "disagree": 0}, "on_each_pair's_order": {"agree": 6, "disagree": 0}}, "HSE06 against r²SCAN": {"on_each_member's_sign": {"agree": 4, "disagree": 0}, "on_each_pair's_order": {"agree": 6, "disagree": 0}, "mean_difference": 0.33, "mean_absolute_difference_as_percent_of_the_mean_size": 0.1, "mean_absolute_difference_in_changes_between_members_as_percent_of_their_mean_size": 7.8}, "PBEsol against r²SCAN": {"on_each_member's_sign": {"agree": 4, "disagree": 0}, "on_each_pair's_order": {"agree": 6, "disagree": 0}, "mean_difference": -0.02, "mean_absolute_difference_as_percent_of_the_mean_size": 0.0, "mean_absolute_difference_in_changes_between_members_as_percent_of_their_mean_size": 7.4}}}, {"quantity": "shift from the substrate's own line, of a surface atom that the species has changed, in eV", "methods_and_checks": ["Plane-wave PAW DFT in VASP 6.6.1, as the difference of total energies with and without a core hole, corrected on a surface for the hole's periodic images. Each functional takes the same structure, which r²SCAN+rVV10 in our DFT code relaxed, mostly from a learned potential's proposal. Each element's binding energies are tied to one measured line, so the functionals' agreement on their size shows little, and it's their changes between members that test them. The runs have a frozen core, and on our test molecules r²SCAN's 2p shifts of Al, Si, P and S were on average 6 to 7% larger than all-electron PySCF's, by up to 0.6 eV, and some metals' were off by as large a share or more. A small shift whose initial- and final-state parts nearly cancel can be off by a larger one. A member with unlike atoms of an element gives the sort that its note names. Unless the quantity names an element, that atom can be of another element from one member to the next, as the one that binds comes first. Outside metals each face has its own zero, its vacuum level, so a change of binding energy between faces includes that of their potentials, and spectra wouldn't show it as it stands. Members can differ in their site and coverage, and their own records have the known errors."], "members": [{"member": "bare MgO(100)", "note": "2p3/2 of surface Mg bonded to 5 O, and to O of the species; its sort is unchecked against measurements", "r²SCAN": 0.62, "HSE06": 0.66, "PBEsol": 0.62}, {"member": "bare α-Al₂O₃(0001)", "note": "2p3/2 of surface Al bonded to 3 O, and to O of the species; its sort is unchecked against measurements", "r²SCAN": 0.24, "HSE06": 0.32, "PBEsol": 0.32}, {"member": "bare anatase TiO₂(101)", "note": "2p3/2 of surface Ti bonded to 5 O, and to O of the species; its own record has a doubt; its sort is unchecked against measurements. Its energy was slow to settle, probably as electrons drifted into a level that the hole pulls down, so every functional's value may include some or all of that transfer.", "HSE06": -0.17, "PBEsol": -0.1}, {"member": "bare monoclinic ZrO₂(-111)", "note": "3d5/2 of surface Zr bonded to 6 O, and to O of the species; its own record has a doubt; its sort is unchecked against measurements. Its energy was slow to settle, probably as electrons drifted into a level that the hole pulls down, so every functional's value may include some or all of that transfer.", "HSE06": 0.04, "PBEsol": 0.0}, {"member": "bare monoclinic HfO₂(-111)", "note": "4f7/2 of surface Hf bonded to 6 O, and to O of the species; its sort is unchecked against measurements", "r²SCAN": 0.18, "HSE06": 0.21, "PBEsol": 0.16}]}]}